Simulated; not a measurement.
{"material": "amorphous Zr₇₀La₁₆Si₁₄ oxide", "family": "amorphous high-κ oxides", "design": {"base": "Zr", "second": "La", "second_percent": 16, "third": "Si", "third_percent": 14, "fourth": null, "fourth_percent": 0, "nitrogen": 0}, "nominal_atomic_percent": {"La": 5.48, "O": 65.75, "Si": 4.79, "Zr": 23.97}, "method": "The learned potential PET-MAD-S 1.6 cooled 6 melts of about 101 atoms (starting temperature 3600 to 4100 K) at 78 to 90 K/ps, with its pressure corrected to DFT's, to 45% of their starting temperature, and then to 300 K in a few ps. r²SCAN+rVV10 then relaxed each glass's atoms and volume at 0 K. Springs kept the hot anions from pairing. So fast a quench leaves more disorder than a real glass has, and the composition may really crystallise or unmix. VASP then calculated the cells in r²SCAN+rVV10 at one k-point, without spin. A cell counts as relaxed if no force is over 0.15 eV/Å. A learned potential proposes how the ions follow a strain or a field, and directions in which it slides are pinned. That can leave one cell's modulus a fifth too high. The moduli are Voigt's averages, an upper bound. Neighbours are counted within 1.32 times the cation's usual distance to its three nearest anions, and their means are over the cations. The mean bond length averages each kind of bond's median. The formation energy is from the elements' crystals and molecules, whose runs had their own cutoff and k-meshes, with no correction. The electrons' responses are plain r²SCAN's. The spectrum is of independent electrons on a finer mesh, with the empty bands raised by HSE06's shift. Tauc's line is fitted where α is 30,000 to 200,000 per cm, and no gap is given where it ends well below the cells' lowest transitions. The index is at 633 nm, from ε∞ in a finite field, with that spectrum's dispersion.", "check_against_measurements": {"summary": "Against measurements on dense films and bulk glasses of oxides and oxynitrides, this method's mean error, and its root-mean-square error in a change, were: density 1% low and 5% (45 cases); Young's modulus 18% low and 21% (29 cases); index 1% high and 3% (34 cases); dielectric constant κ 3% low and 37% (76 cases); Tauc gap 13% low and 23% (31 cases, and 1 with no value). Over amorphous materials of all sorts, they were 1% high and 2% for 50 bond lengths, and 1% high and 13% for 53 coordination numbers. No formation energy or thermal conductivity was compared.", "properties": {"density": {"bar": "met", "least_change_taken_as_resolved": "12%"}, "Young's modulus": {"bar": "missed, with an error in a change of 21% (23% among films), against a bar of 11% and 64% for predicting no change", "least_change_taken_as_resolved": "26%"}, "refractive index": {"bar": "missed, with an error in a change of 4.1% among films, against a bar of 3.5% and 19% for predicting no change", "least_change_taken_as_resolved": "7%"}, "dielectric constant κ": {"bar": "missed, with an error in a change of 37% (45% among films), against a bar of 15% and 90% for predicting no change", "least_change_taken_as_resolved": "57%"}, "Tauc gap": {"bar": "missed, with an error in a change of 23%, against a bar of 9% and 39% for predicting no change", "least_change_taken_as_resolved": "26%"}, "mean bond length": {"bar": "missed, with an error in a change of 2.7% among films, against a bar of 2% and 22% for predicting no change", "least_change_taken_as_resolved": "4%"}, "mean coordination number": {"bar": "missed, with an error in a change of 13% (15% among films), against a bar of 10% and 69% for predicting no change", "least_change_taken_as_resolved": "17%"}}}, "known_limit": "In the comparison with measurements, five of nine films with much La or Zr had a calculated κ of 1.6 to 1.8 times the measured one, though two of LaLuO₃ had a third too little. So a rise in κ that comes from adding either may not be real.", "density_g_per_cm3": {"mean": 5.243, "standard_error": 0.03, "cells": 6}, "youngs_modulus_gpa": {"mean": 115.693, "standard_error": 4.574, "cells": 6}, "refractive_index": {"mean": 2.083, "standard_error": 0.007, "cells": 4}, "static_dielectric_constant": {"mean": 20.831, "standard_error": 0.239, "cells": 4}, "tauc_gap_ev": {"mean": 5.268, "standard_error": 0.04, "cells": 4}, "mean_coordination": {"mean": 6.193, "standard_error": 0.044, "cells": 6}, "mean_bond_length_angstrom": {"mean": 2.155, "standard_error": 0.006, "cells": 6}, "formation_energy_ev_per_atom": {"mean": -3.597, "standard_error": 0.006, "cells": 6}, "reuss_lower_bound_on_youngs_modulus_gpa": 104.986, "neighbours": {"La": {"O": {"number": 7.559, "median_distance_angstrom": 2.504}}, "O": {"La": {"number": 0.647, "median_distance_angstrom": 2.504}, "Si": {"number": 0.297, "median_distance_angstrom": 1.632}, "Zr": {"number": 2.285, "median_distance_angstrom": 2.123}}, "Si": {"O": {"number": 4.069, "median_distance_angstrom": 1.632}}, "Zr": {"O": {"number": 6.299, "median_distance_angstrom": 2.123}}}, "spectrum": {"note": "Near and below the gap it includes the defect states that so fast a quench leaves.", "photon_energy_ev": [4.3, 4.8, 5.3, 5.8, 6.3, 6.8, 7.3, 7.8, 8.3], "epsilon_2": [0.0, 0.0, 0.056, 0.502, 1.784, 3.523, 4.722, 5.068, 5.037]}, "notes_on_the_results": {"remarks": ["HSE06's highest filled and lowest empty levels at Γ, which may be a defect's, lie 5.24, 5.18, 5.19, 4.97 eV apart in the cells. It puts the six levels on each side of the gap 1.14 eV further apart, on average, than r²SCAN does.", "Tauc's line is fitted to the cells' mean r²SCAN spectrum of independent electrons, raised by that much, where α is 30,000 to 200,000 cm⁻¹. α first reaches 10,000 cm⁻¹ at 5.40 eV and 100,000 cm⁻¹ at 6.00 eV.", "The cells' own indices are 2.066, 2.094, 2.095, 2.078, and those cells' mean density is 5.276 g/cm³."]}, "run_times": ["melt and quench on the learned potential PET-MAD-S 1.6 (with VASP's single points, to correct its pressure), 6 runs (97 to 102 atoms): 3,430 to 7,962 s each on 4 vCPUs (AMD EPYC, Intel Xeon).", "r²SCAN+rVV10 relaxation in VASP, 6 runs (97 to 102 atoms): 520 to 1,988 s each on 16 vCPUs (AMD EPYC).", "r²SCAN response to a field in VASP, 4 runs (97 to 102 atoms): 1,575 to 3,251 s each on 16 vCPUs (AMD EPYC, Intel Xeon).", "r²SCAN+rVV10 force constants in VASP, 4 runs (97 to 102 atoms): 461 to 639 s each on 16 vCPUs (AMD EPYC, Intel Xeon).", "r²SCAN+rVV10 elastic constants in VASP, 6 runs (97 to 102 atoms): 1,227 to 1,945 s each on 16 vCPUs (AMD EPYC, Intel Xeon).", "HSE06 levels in VASP, 4 runs (97 to 102 atoms): 231 to 434 s each on 16 vCPUs (AMD EPYC, Intel Xeon).", "r²SCAN optical spectrum in VASP, 4 runs (97 to 102 atoms): 637 to 1,715 s each on 16 vCPUs (AMD EPYC, Intel Xeon).", "r²SCAN response to a field in VASP (again, by damped steps, as the Born charges had missed their sum rule) (102 atoms): 1,897 s on 16 vCPUs (Intel Xeon)."]}